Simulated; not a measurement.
{"formula": "Cd2(PO4)F", "space_group": "C2/c", "property": "band gap", "method": {"name": "HSE06, without phonons or spin–orbit coupling, but for the values that name the coupling", "program": "dft", "known_error": "In our tests on crystals other than halides to which it gave 4 to 6 eV, HSE06 missed 14 measured band gaps by 0.4 eV on average, nearly always too narrow, and 28 edges of absorption by as much, either way."}, "notes": ["Coordinates of k are in the reciprocal axes of the conventional cell."], "values": {"band_gap_eV": 4.32, "gap_type": "indirect", "valence_top_at": "zone-boundary point k = (0.5, 0.5, 0)", "conduction_bottom_at": "Γ", "least_direct_gap_eV": 4.5, "least_direct_gap_at": "Γ", "band_gap_with_spin_orbit_eV": 4.31}, "structure": {"cell": {"a": 13.945, "b": 6.715, "c": 10.575, "beta": 121.41}, "sites": [["Cd", "8f", 0.0516, 0.2402, 0.4847], ["Cd", "8f", 0.1578, 0.4005, 0.8462], ["P", "8f", 0.1761, 0.0881, 0.3056], ["O", "8f", 0.0889, 0.0293, 0.1447], ["O", "8f", 0.1317, 0.2723, 0.3472], ["O", "8f", 0.1913, 0.0811, 0.9133], ["O", "8f", 0.2113, 0.362, 0.6814], ["F", "8f", 0.0137, 0.4173, 0.8911]], "relaxed_in": "r²SCAN", "starting_structure": "a calculated one from the Materials Project"}, "ground_state": {"method": "r²SCAN", "program": "dft", "energy_above_hull_meV_per_atom": 0, "band_gap_eV": 3.14, "magnetic_order": "none"}, "notes_on_the_results": {"notes": ["The gap with spin–orbit coupling is HSE06's, less the 0.01 eV that the coupling takes from the gap in r²SCAN on this structure."]}, "run_times": {"this_property": ["HSE06 single point with band energies (32 atoms, 12 k-points, bands at 4 k-points): 27 s on 16 vCPUs (AMD EPYC).", "r²SCAN+SOC single point with band energies (32 atoms, 30 k-points, with a search for the band edges over many further k-points): 36 s on 16 vCPUs (AMD EPYC).", "Together these used 17 vCPU-minutes.", "Of these, the runs added for a study of the band edges with spin–orbit coupling (methods run: r²SCAN+SOC) used 9.6 vCPU-minutes.", "A calculation may also rest on runs that weren't added for it."]}}